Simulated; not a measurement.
{"formula": "In2Te3", "space_group": "I4_1md", "property": "point defect", "of": {"defect": "interstitial In"}, "method": {"name": "r²SCAN+rVV10 supercell at one k-point, searched from several starting structures in PBEsol, corrected for its size, and set against HSE06's band edges", "program": "VASP 6.6.1, with our DFT code for the band edges and the permittivity, and pydefect 0.10.1 for the correction"}, "notes": ["Charges from +3 to +1 were calculated, in a supercell of 50 atoms whose images lie 12.4 Å apart. There, at one mean-value k-point, away from Γ, VASP relaxed ten defect structures with PBEsol, and then, with r²SCAN+rVV10, the best at each charge that the defect held. A relaxation stops, often at its first step in the second functional, once it is predicted to gain under 4 meV more in the first or 8 meV in the second, and that gain is counted. One that runs out of steps may have up to 50 meV left. The size correction (after Kumagai and Oba) uses a static permittivity of 8.1 to 9.8 by axis.", "The remaining notes are on the crystal's structure and ground state.", "The gap in r²SCAN+rVV10 is typically 20 to 30% too narrow, by our tests.", "With spin–orbit coupling a gap in r²SCAN+rVV10 is usually too narrow, so it needn't be nearer the real one than the gap without."], "caution": "Some of these results are doubtful; see the notes after them.", "values": {"host_band_gap_eV": 1.92, "stable_charges": [1, 0], "further_charges_may_be_stable": true, "transition_levels": [{"charges": "+1/0", "above_valence_band_eV": 1.85, "below_conduction_band_eV": 0.06, "kind": "shallow donor"}], "formation_energy_with_fermi_level_at_valence_band_top_eV": {"+3": 0.45, "+2": 0.32, "+1": 0.31, "0": 2.16}, "formation_energy_with_fermi_level_in_mid_gap_eV": 1.27, "growth_for_these_energies": {"favours_the_defect": "most", "chemical_potentials_from_elements_at_0_K_eV": {"In": -0.96}, "in_equilibrium_with": ["the phases into which the crystal would decompose, in its place", "solid In₇Te₁₀ from the Materials Project", "solid In₂Te₅ (structure by analogy)"]}}, "structure": {"cell": {"a": 8.071, "c": 12.424}, "sites": [["In", "8b", 0, 0.2342, 0], ["Te", "4a", 0, 0, 0.6119], ["Te", "8b", 0, 0.2385, 0.2251]], "relaxed_in": "r²SCAN+rVV10", "starting_structure": "a calculated one from the Alexandria database"}, "ground_state": {"method": "r²SCAN+rVV10", "program": "our DFT code", "energy_above_hull_meV_per_atom": 39, "magnetic_order": "none"}, "notes_on_the_results": {"notes": ["Aligned by the mean electrostatic potential, HSE06's valence-band top lies 0.21 eV below r²SCAN+rVV10's, and its conduction-band bottom 0.22 eV above r²SCAN+rVV10's, whose gap is 1.48 eV with the supercell's settings. These values leave out spin–orbit coupling, which narrows the ground state's gap by 0.21 eV. Unless it is said below, a deep level stays put while those edges move, so its depth changes by that edge's shift.", "The level (+1/0) is shallow: no supercell had that charge, and a hydrogen-like model with a calculated band mass of 0.41 free-electron masses binds it by roughly 0.065 eV.", "At a charge of +1, it has 6 Te at 3.18 to 3.80 Å, and one Te atom has moved 1.2 Å away from it.", "At a charge of +3 it or the atoms near it can rearrange, but the best such structure that was found misses being stable by 0.14 eV where it comes nearest: it has 5 Te at 2.95 to 3.10 Å, and 2 Te atoms have moved 1.0 Å towards it.", "These energies put the crystal 33 meV per atom above its competing phases of other formulas, so it is taken as level with them, which narrows the chemical potentials' range or fixes them. From its element at 0 K, whatever else that would form, it costs 0.96 eV less.", "At a charge of +3 at least one starting structure didn't settle, or rearranged the whole cell, and is left out. No run was made at a charge of 0, so a deeper state there isn't ruled out. No run was made at a negative charge, since the search stops where PBEsol shows no level of the defect's own for more electrons, so such a state isn't ruled out.", "The size correction reaches 1.8 eV, so the energy at a charge of +3 is less sure. Only its likeliest places were calculated, so a lower one may have been missed. Only the nearest neighbours are listed, so longer bonds may be left out.", "The remaining notes are on the crystal's structure and ground state.", "The crystal lies 39 meV per atom above another structure of this formula, one from our own calculations in space group Cc."], "on_the_method": {"known_error": "This sort of defect wasn't checked systematically, but donors' levels deeper than 0.1 eV were 0.4 eV from measured ones on average, and anion vacancies' 0.6 eV; formation energies were 0.5 eV off for Schottky and Frenkel pairs, nearly all in halides, and a like calculation of neutral oxygen vacancies was 0.8 eV off."}}, "run_times": {"this_property": ["Our DFT code, r²SCAN single point, 2 runs (10 atoms): 11 s (3×3×3 k-mesh) and 19 s (5×5×5 k-mesh) on 4 vCPUs (AMD EPYC).", "Our DFT code, r²SCAN single point with band energies, 2 runs (10 atoms, 3×3×3 k-mesh): 14 s (bands at 8 k-points) and 30 s (bands at 37 k-points) on 4 vCPUs (AMD EPYC).", "Our DFT code, HSE06 single point with band energies (10 atoms, 3×3×3 k-mesh, bands at 1 k-point): 50 s on 16 vCPUs (AMD EPYC).", "Our DFT code, r²SCAN single point with band energies (10 atoms, 75 k-points, bands at 4 k-points): 13 s on 4 vCPUs (AMD EPYC).", "Our DFT code, r²SCAN DFPT Γ-point phonons, permittivity and Born charges with their ground state (10 atoms, 75 k-points, further k-points of its own for the field's response): 72 s on 16 vCPUs (AMD EPYC).", "pydefect, finite-size charge corrections, 13 runs: 2 to 3 s each on 4 vCPUs, summing to 30 s.", "Its runs, timed or not, include those on the perfect crystal, and any on an element, but not those behind its hull of competing phases."]}}